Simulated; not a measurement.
{"formula": "NiAl", "space_group": "Pm-3m", "property": "dilute substitutional solute", "of": {"solute": "Si"}, "method": {"name": "r²SCAN supercell, relaxed in a fixed cell and corrected for its strain", "program": "dft", "known_error": "In pure non-magnetic metals, plain r²SCAN missed 22 measured heats of solution by 0.13 eV on average and up to 0.5, 32 changes of volume by 0.6 Å³ and up to 3.8, with transition metals' the worst, and 18 bindings with a vacancy by 0.07 eV and up to 0.2, and all three heats at saturation were 0.3 to 0.7 eV too high; no compound was checked."}, "notes": ["One atom of Si took the place of one of Al or Ni in a supercell of 64 atoms that repeats every 9.9 Å, and the atoms were relaxed in the fixed cell. Each of two unlike sites was calculated.", "No site between the atoms was calculated. Each relaxation kept its starting symmetry, so a lower form with less would have been missed. Zero-point motion and the entropy of vibrations are left out."], "caution": "The crystal's structure or ground state is in some doubt; see the notes after the results.", "values": {"replaces": "Al", "heat_of_solution_from_its_element_eV": -0.76, "chemical_potential_of_the_replaced_atom_for_that_heat_from_its_element_eV": -1.14, "heat_of_solution_at_saturation_eV": 0.02, "change_of_volume_Å3_per_solute_atom": -2.1, "strongest_binding_with_a_neighbouring_vacancy_that_is_not_rare_at_that_chemical_potential_eV": -0.02, "that_vacancy_is_of": "Ni"}, "structure": {"cell": {"a": 2.863}, "sites": [["Ni", "1a", 0, 0, 0], ["Al", "1b", 0.5, 0.5, 0.5]], "relaxed_in": "r²SCAN", "starting_structure": "a measured one from the Crystallography Open Database"}, "ground_state": {"method": "r²SCAN", "program": "dft", "energy_above_hull_meV_per_atom": 0, "magnetic_order": "none"}, "notes_on_the_results": {"notes": ["Its heat of solution on Al is −0.76 eV, counted from Si (space group Fd-3m), so dissolving it gives off heat. That is for the growth of the host that favours the solute most, with a chemical potential, counted from the element at 0 K, of −1.14 eV for Al, in equilibrium with solid Ni₅Al₃ from the Materials Project. It would be 1.30 eV on Ni, in the growth that favours each. So those differences aren't site preferences. In a growth in which the host is poorest in Al, the Si prefers the site of Al to that of Ni by 2.68 eV. In a growth in which the host is poorest in Ni, the Si prefers the site of Al to that of Ni by 1.43 eV. At saturation the heat on Al is 0.02 eV, with chemical potentials, counted from the elements at 0 K, of −0.38 eV for Si and −0.75 eV for Al, in equilibrium with solid Ni₂AlSi from Alexandria. That heat depends on how stable solid Ni₂AlSi really is, for which only a predicted structure was used. With little or no cost even then, it may dissolve far beyond the dilute limit, or form a compound that isn't listed.", "Relaxing moves the nearest atoms: 8 Ni by 0.07 Å inwards on average; 6 Al by 0.03 Å outwards on average. By the cell's stress and the host's bulk modulus, each atom of Si would shrink the crystal by 2.1 Å³, or 18% of a mean atom's volume. No moment was put on the solute.", "Its binding energy with a vacancy of Ni at 2.48 Å is −0.02 eV, which is too little to tell from none. There the Si, which is on Al, moves 0.04 Å towards the empty site. With other neighbours it is 0.21 eV for Al at 2.86 Å. Each is counted from the solute and the vacancy in cells of their own, with every cell corrected for its strain. A lone vacancy takes 0.83 eV on Ni and 1.60 eV on Al, in the growth for which the heat of solution is given. A kind that takes over 0.3 eV more than the cheapest is rare, and its binding doesn't count.", "The remaining notes are on the crystal's structure and ground state.", "Learned potentials relaxed some other structures of this formula and put them higher, and DFT didn't calculate them, so one may still be lower."]}, "run_times": {"this_property": ["Choice of a supercell: 3 s on 16 vCPUs (Intel Xeon).", "r²SCAN single point, 3 runs (2 atoms, 6,912 k-points): 9 to 10 s each on 4 vCPUs (Intel Xeon), summing to 28 s.", "r²SCAN single point, 12 runs: from 17 s (64 atoms, 3×3×3 k-mesh, spin-polarised) to 5.2 min (63 atoms, 6×6×6 k-mesh) on 16 vCPUs (Intel Xeon), summing to 19 min.", "r²SCAN relaxation in a fixed cell, 12 runs (3×3×3 k-mesh): from 13 s (63 atoms, 4 steps) to 1.8 min (63 atoms, 5 steps) on 16 vCPUs (Intel Xeon), summing to 9.9 min.", "Together these used 7.7 vCPU-hours.", "Its runs, timed or not, include those on the perfect crystal, but not any shared ones behind its elements' energies and its competing phases."]}}